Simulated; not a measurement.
{"series": "On GaN(0001), with three Cl for every four top Ga atoms, one Ga atom takes one dmae after another", "what_changes": "their number", "about": "These values are gathered from the members' own records, and the series may have further members that aren't given here. A pair of members is compared in the methods that have both. The methods disagree on it if two put it in opposite orders, each by more than any stated margin, and it's otherwise too close to tell if one is within that margin. Signs are counted likewise. A percentage is null where the mean size is within the margin. Agreement between methods doesn't show that they're right.", "quantities": [{"quantity": "the energy to take up the last ligand from its acid, in eV", "methods_and_checks": ["A model of a step in thermal atomic layer etching. Materials and reagents are varied systematically, so this pair needn't be a known or workable etch. Each value is the energy of its equation's right side less the left, so a large positive one is a very unfavourable step. What isn't in square brackets is a gas. Each gas is the one written molecule, though some would condense or form dimers, as those of Al and Ga do strongly. Plane-wave PAW DFT, with no zero-point terms. Learned potentials proposed the structures, r²SCAN+rVV10 converged them, and any other method is a single point on those. RPBE has no dispersion term, so can put a state that dispersion binds, as it does a large adsorbed molecule, far too high. This sort missed our check against the temperatures at which chlorosilanes and TiCl₄ begin to etch fluoride powders, which tests only an order. Over 17 cases, the energy of an atom's whole removal from one flat face in r²SCAN+rVV10 put 28 of 38 like pairs (74%) in the measured order, where the mark was 75% and chance gives 50%. Those cases rest on seven slabs, and no other ligand or sort of surface was tested. With two or more ligands on the atom, one search alone can miss a far lower form. "], "members": [{"member": "1", "note": "[surface] + Hdmae → [Ga with 1 dmae] + HCl. dmae is 2-dimethylaminoethoxide. Its own record lists a doubt.", "r²SCAN+rVV10": 0.1, "HSE06-D3(BJ)": 0.23, "rev-vdW-DF2": 0.15, "RPBE": 0.81}, {"member": "2", "note": "[Ga with 1 dmae] + Hdmae → [Ga with 2 dmae] + HCl. With 2 dmae, a ligand is mainly bonded to a neighbouring Ga atom. dmae is 2-dimethylaminoethoxide. Its own record lists a doubt.", "r²SCAN+rVV10": 0.44, "HSE06-D3(BJ)": 0.55, "rev-vdW-DF2": 0.45, "RPBE": 1.11}], "agreement": {"margin": 0.03, "all methods but RPBE": {"on_each_member's_sign": {"agree": 2, "disagree": 0}, "on_each_pair's_order": {"agree": 1, "disagree": 0}}, "all methods": {"on_each_member's_sign": {"agree": 2, "disagree": 0}, "on_each_pair's_order": {"agree": 1, "disagree": 0}}, "HSE06-D3(BJ) against r²SCAN+rVV10": {"on_each_member's_sign": {"agree": 2, "disagree": 0}, "on_each_pair's_order": {"agree": 1, "disagree": 0}, "mean_difference": 0.12, "mean_absolute_difference_as_percent_of_the_mean_size": 44.4, "mean_absolute_difference_in_changes_between_members_as_percent_of_their_mean_size": 5.9}, "rev-vdW-DF2 against r²SCAN+rVV10": {"on_each_member's_sign": {"agree": 2, "disagree": 0}, "on_each_pair's_order": {"agree": 1, "disagree": 0}, "mean_difference": 0.03, "mean_absolute_difference_as_percent_of_the_mean_size": 11.1, "mean_absolute_difference_in_changes_between_members_as_percent_of_their_mean_size": 11.8}, "RPBE against r²SCAN+rVV10": {"on_each_member's_sign": {"agree": 2, "disagree": 0}, "on_each_pair's_order": {"agree": 1, "disagree": 0}, "mean_difference": 0.69, "mean_absolute_difference_as_percent_of_the_mean_size": 255.6, "mean_absolute_difference_in_changes_between_members_as_percent_of_their_mean_size": 11.8}}}]}